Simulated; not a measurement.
{"formula": "NiPdPtSn", "space_group": "P4/nmm", "property": "electric field gradients and quadrupole couplings", "method": {"name": "r²SCAN", "program": "our DFT code", "known_error": "These runs use's own PAW data, which differ from the ground state's."}, "notes": ["The gradients are for atoms at rest. Vzz is the tensor's principal value of largest size. A coupling is the size of eQVzz/h, for the isotope's tabulated quadrupole moment Q (Stone, IAEA, INDC(NDS)-0833, 2021).", "Spin–orbit coupling is left out, which can move the gradients at and beside Pt and Sn. In our tests it moved some heavy elements' by next to nothing, and Bi's in Bi₂Se₃ by over half.", "We haven't compared a gradient at Pt with measurement, so the known error doesn't cover it."], "caution": "Some of these results are doubtful; see the notes after them.", "values": {"sites": {"Ni": {"Vzz_1e21_V_per_m2": 1.93, "asymmetry": 0.0, "isotope": "61Ni", "quadrupole_coupling_size_MHz": 7.55, "highest_NQR_line_MHz": 3.78}, "Pd": {"Vzz_1e21_V_per_m2": 4.63, "asymmetry": 0.0, "isotope": "105Pd", "quadrupole_coupling_size_MHz": 73.9, "highest_NQR_line_MHz": 22.2}, "Pt": {"Vzz_1e21_V_per_m2": -10.7, "asymmetry": 0.0, "Vzz_axis": "along c"}, "Sn": {"Vzz_1e21_V_per_m2": -1.27, "asymmetry": 0.0}}}, "structure": {"origin_choice": 2, "cell": {"a": 4.024, "c": 7.437}, "sites": [["Ni", "2a", 0.75, 0.25, 0], ["Pd", "2b", 0.75, 0.25, 0.5], ["Pt", "2c", 0.25, 0.25, 0.2232], ["Sn", "2c", 0.25, 0.25, 0.761]], "relaxed_in": "r²SCAN", "starting_structure": "a calculated one from the Alexandria database"}, "ground_state": {"method": "r²SCAN", "program": "our DFT code", "energy_above_hull_meV_per_atom": 89, "magnetic_order": "none"}, "notes_on_the_results": {"notes": ["By Löwdin's projections in our DFT code, Pt's d orbitals hold 9.16 electrons, and dxy + dx²−y² − (dxz + dyz)/2 − dz² is −0.08, with z along the axis of Vzz. These counts move charge from anions to cations, so they compare only between sites with like neighbours, and to about 0.03 electron. A positive imbalance makes Vzz more positive, but uneven p orbitals, which aren't counted, often outweigh it.", "The gradient at Pd and Pt is what is left of large parts that cancel. In our repeats of gradients over 0.3 × 10²¹ V/m² that passed our other checks, our DFT code's and VASP's sizes differed by over a quarter at 3 of 36 sites of Pd.", "The gradient at Ni is less sure than the known error says. In our repeats of gradients over 0.3 × 10²¹ V/m² that passed our other checks, our DFT code's and VASP's sizes differed by over a quarter at 17 of 48 sites of Ni, against 4% of the sites of most other elements.", "At Ni, Pd and Sn, a coarser mesh of k-points may change the gradient by up to a quarter, or by 0.04 × 10²¹ V/m² where it is small."]}, "run_times": {"this_property": ["Our DFT code, r²SCAN single point with electric field gradients (8 atoms, 3,200 k-points): 2.0 min on 4 vCPUs (Intel Xeon).", "Our DFT code, r²SCAN single point with electric field gradients on a coarser k-mesh as a check (8 atoms, 1,452 k-points): 18 s on 4 vCPUs (AMD EPYC).", "Our DFT code, r²SCAN single point (8 atoms, 720 k-points): 41 s on 4 vCPUs (Intel Xeon).", "Together these used 12 vCPU-minutes."]}}